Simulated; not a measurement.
{"formula": "InSe", "space_group": "R3m", "property": "barrier to an ion's migration", "of": {"ion": "Se", "charge": -2, "mechanism": "vacancy", "path": "the easiest"}, "method": {"name": "r²SCAN+rVV10 in a supercell, on paths from nudged elastic bands in the learned potential PET-OMat", "program": "The DFT code, with UPET 0.3.1 and ASE 3.30 for the paths", "known_error": "For doubly charged ions in crystals without moments we have compared only four barriers with measurements, which plain r²SCAN missed by 0.1 to 0.3 eV, three of them too low."}, "notes": ["Within one search, any second potential only recalculates the energies, with no atom moved, and its figures aren't given here."], "caution": "The crystal's structure or ground state is in some doubt; see the notes after the results.", "structure": {"cell": {"a": 4.019, "c": 25.252}, "sites": [["In", "3a", 0, 0, 0], ["In", "3a", 0, 0, 0.1103], ["Se", "3a", 0, 0, 0.2832], ["Se", "3a", 0, 0, 0.4938]], "relaxed_in": "r²SCAN+rVV10", "starting_structure": "a calculated one from the Materials Project"}, "values": {"barrier_eV": null}, "ground_state": {"method": "r²SCAN+rVV10", "program": "dft", "energy_above_hull_meV_per_atom": 0, "magnetic_order": "none"}, "notes_on_the_results": {"notes": ["No barrier is given, since with the charge of Se as a simple ion, the vacancy's supercell has no gap left, so either that isn't its charge or the supercell is too small.", "The search ran in the learned potential PET-OMat, in a supercell of 64 atoms that repeats every 12.5 Å, with the crystal's lattice held. The vacancy is made by removing Se²⁻, against a uniform background charge.", "As the potential relaxes it, without DFT, the vacancy is lowest at Se1. It is 0.01 eV higher at Se2. In r²SCAN+rVV10, with the potential's correction for the cell's size, Se2 is the lowest, and Se1 is 0.01 eV higher.", "Energies are counted from the vacancy's lowest form, and the potential's values, with the same correction for the cell's size, are in brackets. Those come from structures that the potential relaxed and DFT didn't. The vacancy's hop calculated in r²SCAN+rVV10 is one from Se2 to Se2, of 4.02 Å along a, with its saddle at 1.21 eV (1.33).", "DFT's steps broke off before they had settled the saddle at 1.21 eV, so that energy is only the last step's, and is no result. The potential's own energies, on structures that it relaxed and DFT didn't, give 1.33 eV. Taken as they stand, DFT's give a path in the ab plane at 1.21 eV, which includes +0.03 eV for the cell's size, from structures that the potential relaxed and DFT didn't. That figure comes from a run that broke down, so it is no result.", "The remaining notes are on the crystal's structure and ground state.", "At its size, the gap in r²SCAN+rVV10 is typically 20 to 40% too narrow, by our tests, and can be under half the real one."]}, "run_times": {"this_property": ["The learned potential PET-MAD, relaxations and nudged elastic bands for a vacancy's hops (63 atoms, at least 3 paths, minima and saddles relaxed again with 255 atoms): 10 min on 16 vCPUs (AMD EPYC).", "The learned potential PET-OMat, relaxations and nudged elastic bands for a vacancy's hops (63 atoms, at least 5 paths, minima and saddles relaxed again with 255 atoms): 4.2 min on 16 vCPUs (Intel Xeon).", "The learned potential PET-OMat, finite-difference Hessian to precondition DFT's steps, 3 runs (63 atoms): 62 to 67 s each on 4 vCPUs (AMD EPYC), summing to 3.2 min.", "r²SCAN+rVV10 single point, 15 runs (63 atoms, 4 k-points, charged cell): 28 s to 3.6 min each on 16 vCPUs, summing to 17 min.", "Together these used 8.5 vCPU-hours."]}}